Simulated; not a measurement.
{"material": "amorphous Ga₂₉S₇₁", "family": "infrared chalcogenide glasses", "design": {"base": "S", "second": "Ga", "second_percent": 29, "third": null, "third_percent": 0, "fourth": null, "fourth_percent": 0}, "nominal_atomic_percent": {"Ga": 29.0, "S": 71.0}, "method": "One cell of this glass. A learned potential (a NEP) made a melt of about 100 atoms at 1400 K. The DFT code then cooled it on r²SCAN+rVV10's own forces, from 1200 to 300 K at 14 K/ps under 0.3 GPa, at Γ, with large-core PAW datasets, a cutoff of 300 eV, a smearing of 0.15 eV, steps of 7 fs and a loose convergence of the electrons. It then relaxed the atoms and the volume at 0 K, with its usual datasets. One cell's values scatter about the glass's. The load was chosen to bring six trial glasses near their measured densities when a learned potential cooled them. So fast a quench leaves more disorder than a real glass has, and the composition may really crystallise or unmix. The DFT code calculated the cells in r²SCAN+rVV10 at Γ, without spin. A cell counts as relaxed if no force is over 0.15 eV/Å. A learned potential proposes how the ions follow a strain or a field, and directions in which it slides are pinned. That can leave one cell's modulus a fifth too high. The moduli are Voigt's averages, an upper bound. Neighbours are counted within 0.4 Å of the sum of their covalent radii but not across four-membered rings, and their means are over the atoms. The mean bond length averages each kind of bond's median. The formation energy is from the elements' crystals, in the same build and at the same cutoff but on their own k-meshes, with no correction. The electrons' responses are plain r²SCAN's. ε∞ and the Born charges are by perturbation theory, on a shifted 2×2×2 mesh. The spectrum is the DFT code's, of independent electrons on a 2×2×2 mesh, with the empty bands raised by HSE06's shift. Tauc's line is fitted where α is 100,000 to 400,000 per cm. The index is at 1550 nm, from that spectrum alone. The index leaves out the defects' absorption, below the Tauc gap or under 0.25 eV in r²SCAN. From that cut up to the foot of the range of Tauc's fit, or to 0.2 eV above the cut if that is higher, ε₂ is capped by a curve of Tauc's form, (1 − cut/E)², which is scaled to meet the spectrum there, so that ε₂ falls to zero with no step. That shape is a choice. The cut, and the share of ε₂ that the cap keeps, are the whole glass's. A nearly gapless cell's index can be a fifth from the others'.", "check_against_measurements": "None of these values has been checked against measurements.", "atoms_in_the_cell": {"Ga": 30, "S": 73}, "density_g_per_cm3": 2.778, "youngs_modulus_gpa": null, "mean_coordination": 2.854, "mean_bond_length_angstrom": 2.252, "formation_energy_ev_per_atom": -0.458, "static_dielectric_constant": 7.264, "refractive_index": 2.103, "tauc_gap_ev": 2.415, "bulk_modulus_gpa": null, "shear_modulus_gpa": null, "electronic_dielectric_constant": 4.741, "hse06_gap_between_levels_at_gamma_ev": 2.422, "failures": [], "structure_relaxed_by_dft": {"cubic_cell_side_angstrom": 13.836, "positions_angstrom": {"Ga": [[1.625, 0.856, 12.035], [4.458, 12.83, 10.688], [6.278, 1.116, 8.194], [2.385, 0.858, 8.381], [6.198, 7.156, 10.452], [12.709, 1.421, 9.681], [4.46, 2.58, 10.799], [0.882, 11.504, 11.513], [9.542, 6.652, 5.96], [11.705, 11.888, 9.027], [7.555, 4.202, 10.187], [12.237, 13.379, 12.61], [3.284, 6.185, 11.837], [1.023, 8.063, 9.676], [5.351, 9.869, 5.957], [9.304, 9.48, 4.593], [6.115, 1.928, 3.289], [2.809, 7.74, 6.819], [7.36, 11.919, 9.015], [2.808, 3.853, 13.716], [1.137, 3.809, 10.146], [6.482, 12.559, 5.089], [9.305, 8.961, 8.758], [7.705, 3.864, 5.503], [13.81, 7.625, 2.315], [13.61, 13.002, 6.968], [13.266, 7.075, 6.211], [3.362, 7.366, 1.21], [11.504, 6.658, 3.718], [6.046, 7.726, 13.619]], "S": [[11.555, 5.535, 5.79], [8.71, 9.33, 0.8], [6.611, 2.014, 10.294], [4.374, 13.578, 8.492], [11.736, 2.249, 3.277], [11.587, 6.452, 9.148], [2.135, 7.456, 3.203], [13.291, 10.941, 7.767], [7.02, 8.447, 8.64], [1.007, 3.039, 12.358], [0.116, 12.402, 2.897], [9.293, 7.323, 3.69], [7.003, 3.951, 3.421], [9.552, 3.839, 9.231], [6.604, 12.309, 11.056], [5.299, 6.302, 1.304], [1.406, 6.085, 6.427], [3.389, 3.848, 4.942], [1.496, 0.412, 6.401], [2.999, 11.165, 10.946], [3.35, 9.574, 0.608], [4.533, 8.078, 11.706], [0.89, 0.154, 9.968], [9.5, 11.093, 9.46], [0.939, 9.005, 11.837], [3.801, 10.157, 2.54], [4.397, 11.841, 5.479], [7.424, 0.147, 3.71], [9.42, 2.509, 6.056], [11.736, 0.124, 8.0], [5.917, 10.16, 8.296], [1.688, 3.536, 3.975], [0.682, 13.056, 13.294], [9.064, 2.211, 8.052], [12.867, 7.952, 8.458], [6.711, 9.736, 0.529], [8.154, 4.933, 12.291], [5.775, 5.305, 9.369], [13.254, 3.419, 8.841], [3.037, 2.978, 9.045], [13.008, 8.397, 12.868], [10.942, 12.914, 0.533], [0.125, 3.577, 5.354], [12.847, 8.468, 4.396], [9.647, 10.168, 12.996], [2.508, 9.174, 8.438], [9.393, 12.193, 13.203], [10.998, 12.43, 4.566], [1.992, 5.963, 9.997], [11.601, 1.399, 11.587], [10.318, 11.01, 3.271], [10.182, 8.777, 6.664], [12.617, 5.764, 2.034], [7.71, 5.769, 6.702], [4.946, 1.47, 1.396], [3.113, 2.418, 1.558], [13.297, 9.302, 0.832], [0.696, 0.537, 2.755], [4.554, 4.29, 12.321], [4.67, 7.778, 5.681], [10.226, 7.518, 10.241], [5.753, 2.829, 6.701], [1.941, 6.05, 13.724], [13.031, 11.997, 4.718], [13.176, 1.608, 1.75], [7.207, 10.339, 4.69], [2.132, 9.567, 3.552], [4.535, 1.975, 5.263], [3.889, 0.763, 12.111], [7.774, 6.966, 12.159], [7.582, 13.327, 7.245], [12.402, 11.521, 11.183], [12.774, 1.939, 4.949]]}}, "notes_on_the_results": {"why_null": "Values of youngs_modulus_gpa, bulk_modulus_gpa and shear_modulus_gpa that aren't known to be sound are left out."}, "run_times": ["melt and quench on a learned NEP in LAMMPS, and an anneal on PET-MAD-S 1.6, of which only 4 hot melts are used here, 6 runs (97 to 103 atoms): 1,140 to 1,294 s each on 4 vCPUs (AMD EPYC).", "r²SCAN+rVV10 dynamics in the DFT code, for one of a quench's four stages, 16 runs (97 to 103 atoms): 243 to 418 s each on one H100.", "r²SCAN+rVV10 relaxation, 4 runs (97 to 103 atoms): 53 to 157 s each on 8 vCPUs (Intel Xeon).", "r²SCAN optical spectrum and HSE06 levels in the DFT code, 4 runs (97 to 103 atoms): 69 to 121 s each on 16 vCPUs (AMD EPYC, Intel Xeon).", "r²SCAN+rVV10 elastic constants in the DFT code, with the ions' moves proposed by the learned potential PET-MAD-S 1.6, 4 runs (97 to 103 atoms): 150 to 260 s each on 16 vCPUs (AMD EPYC, Intel Xeon).", "r²SCAN response to a field in the DFT code, 4 runs (97 to 103 atoms): 17 to 19 s each on one H100.", "r²SCAN+rVV10 force constants in the DFT code, along moves proposed by the learned potential PET-MAD-S 1.6, 4 runs (97 to 103 atoms): 139 to 165 s each on 16 vCPUs (AMD EPYC)."]}